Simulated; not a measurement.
{"formula": "Y2Pt4Ga3Ge", "space_group": "P-4m2", "property": "plasma frequency and Fermi velocity", "method": {"name": "r²SCAN", "program": "The DFT code and BoltzTraP2 26.3.1", "known_error": "In our tests on 28 metals, its plasma frequencies missed the measured ones by 13% in the median and were mostly too high, most of all in the magnets Fe and FeSn, at 1.7 and 2.6 times the measured."}, "notes": ["BoltzTraP2 interpolated the bands from 276 irreducible k-points. The sums over the Fermi surface are at 300 K, without spin–orbit coupling. The plasma frequency is Drude's, unscreened. All electrons are taken to have one mean free path λ, which isn't calculated. Correlations that make electrons heavier are left out."], "structure": {"cell": {"a": 4.142, "c": 10.634}, "sites": [["Y", "2g", 0, 0.5, 0.2554], ["Pt", "1a", 0, 0, 0], ["Pt", "1b", 0.5, 0.5, 0], ["Pt", "2g", 0, 0.5, 0.6355], ["Ga", "1c", 0.5, 0.5, 0.5], ["Ga", "2g", 0, 0.5, 0.8647], ["Ge", "1d", 0, 0, 0.5]], "relaxed_in": "r²SCAN", "starting_structure": "a calculated one from the Alexandria database"}, "values": {"plasma_frequency_eV": 3.93, "rms_fermi_velocity_1e5_m_per_s": 6.27, "resistivity_times_mean_free_path_1e-16_ohm_m2": 20.2, "lowest_plasma_frequency_eV": 2.02, "highest_plasma_frequency_eV": 4.6, "resistivity_times_mean_free_path_along_best_axis_1e-16_ohm_m2": 14.7, "resistivity_times_mean_free_path_along_worst_axis_1e-16_ohm_m2": 84.7}, "ground_state": {"method": "r²SCAN", "program": "dft", "energy_above_hull_meV_per_atom": 18, "magnetic_order": "none"}, "notes_on_the_results": {"notes": ["The plasma frequency is 4.60 eV in the ab plane and 2.02 along c, with a root mean square of 3.93. On their own k-mesh, these sums have 0.27 states per eV and atom at the Fermi level.", "The resistivity times λ is 14.7 × 10⁻¹⁶ Ω m² in the ab plane and 84.7 along c, with a harmonic mean of 20.2."]}, "run_times": {"this_property": ["r²SCAN single point with band energies (10 atoms, 256 k-points, bands at 50 k-points): 21 s on 4 vCPUs (AMD EPYC).", "r²SCAN single point with band energies, 4 runs (10 atoms, 256 k-points): from 11 s (bands at 126 k-points) to 43 s (bands at 320 k-points) on 16 vCPUs (AMD EPYC), summing to 1.7 min.", "BoltzTraP2, band interpolation and Boltzmann transport, 3 runs (10 atoms, 7 bands): from 4 s (50 irreducible k-points) to 8 s (126 irreducible k-points) on 4 vCPUs, summing to 18 s.", "Together these used 30 vCPU-minutes."]}}